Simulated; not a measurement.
{"formula": "Ta4NbRh", "space_group": "Cmmm", "property": "electron–phonon coupling and superconductivity", "method": {"name": "Harmonic phonons and their coupling to the electrons by linear response in PBEsol, with spin–orbit coupling, and then the isotropic Eliashberg equations, with an assumed μ* of 0.13, the conventional value (arXiv:cond-mat/9604124), which we take at the phonons' root mean square energy", "program": "dft", "known_error": "In our tests on 11 heavy superconductors it gave 0.4 to 3.4 times the measured transition temperatures, and typically 0.8 times."}, "notes": ["The mesh of phonons stands for a supercell 14 Å wide. The electrons' smearing of 0.4 eV, with which the phonons were calculated, can hide a weak charge-density wave. For the sums over the Fermi surface, the phonons and their coupling were interpolated onto a much denser mesh.", "A transition temperature of zero means that none was found down to 0.1 K.", "It's in PBEsol since we don't run r²SCAN's linear response with spin–orbit coupling."], "caution": "Some of these results are doubtful; see the notes after them.", "values": {"electron_phonon_coupling_lambda": 0.26, "lambda_by_the_element_that_moves": {"Ta": 0.18, "Nb": 0.03, "Rh": 0.05}, "three_lowest_branches_share_of_lambda_percent": 20, "most_strongly_coupled_share_of_the_zone_that_gives_half_of_lambda_percent": 44, "superconducting_temperature_K": 0.0, "superconducting_temperature_at_other_mu_star_K": {"0.10": 0, "0.16": 0}, "superconducting_temperature_anisotropic_K": 0.0, "sommerfeld_coefficient_with_phonon_enhancement_mJ_per_K2_per_mol_of_formula_units": 9.3, "states_of_both_spins_at_fermi_level_per_eV_per_atom": 0.52, "plasma_energy_eV": 4.9, "root_mean_square_fermi_speed_1e6_m_per_s": 0.54, "coupling_weighted_logarithmic_mean_phonon_energy_meV": 17, "coupling_weighted_root_mean_square_phonon_energy_meV": 19, "lambda_times_mean_square_phonon_energy_meV2": 91, "phonon_energy_below_which_half_of_lambda_lies_meV": 18, "highest_phonon_energy_meV": 30}, "structure": {"cell": {"a": 4.555, "b": 9.889, "c": 4.564}, "sites": [["Ta", "4i", 0, 0.3353, 0], ["Ta", "4j", 0, 0.1622, 0.5], ["Nb", "2a", 0, 0, 0], ["Rh", "2c", 0.5, 0, 0.5]], "relaxed_in": "r²SCAN", "starting_structure": "a calculated one from the Alexandria database"}, "ground_state": {"method": "r²SCAN", "program": "dft", "energy_above_hull_meV_per_atom": 9, "magnetic_order": "none"}, "notes_on_the_results": {"notes": ["The values aren't for the structure given, but for the one to which it relaxes again in PBEsol without spin–orbit coupling, where its volume is 1.9% smaller.", "With an eighth of the points on the mesh for the Fermi surface, λ comes out within 1%. The full mesh's density of states is within 3% of the converged one. The phonons' own mesh wasn't refined. The phonons were calculated directly at none of the wavevectors that would double the primitive cell, so an instability there could be missed."]}, "run_times": {"this_property": ["PBEsol single point, 2 runs (6 atoms): 5 s (96 k-points) and 16 s (900 k-points) on 4 vCPUs (Intel Xeon).", "PBEsol relaxation (6 atoms, 420 k-points, 6 steps): 16 s on 4 vCPUs (Intel Xeon).", "PBEsol+SOC DFPT electron–phonon coupling with its ground state, Boltzmann resistivity and Eliashberg equations (6 atoms, 6×6×6 k-mesh, 3×3×3 q-mesh, 18×18×18 fine k- and q-mesh): 37 min on 60 vCPUs (Intel Xeon).", "Together these used 37 vCPU-hours."]}}